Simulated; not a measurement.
{"formula": "CuO", "space_group": "C2/c", "property": "the optical frequencies, with the atoms that move in each", "method": {"name": "lattice dynamics at Γ, starting from the crystal as relaxed in r²SCAN+U (U = 3 eV on Cu)", "program": "our DFT code", "run_in": "r²SCAN+U", "as_run": ["Our DFT code calculated the vibrations at Γ from displacements in r²SCAN+U, for the relaxed crystal, in its magnetic order."], "in_general": "The harmonic frequencies at the zone centre of the primitive cell are calculated in the ground state's own method and magnetic order, for a metal or an insulator. They leave out the longitudinal shift, anharmonicity and the rest of the zone, so they can't show that a crystal is stable. Against 15 or more crystals' measurements, r²SCAN's and HSE06's highest frequency was typically 2 or 3% off, more if soft. Our DFT code gives the force constants, or VASP the forces on displaced atoms, from which our own scripts take them. The scripts impose the crystal's symmetry and the acoustic sum rule, and find the modes."}, "notes": ["Our DFT code calculated the vibrations at Γ from displacements in r²SCAN+U, for the relaxed crystal, in its magnetic order."], "values": {"lowest_optical_vibration_at_Γ_in_cm⁻¹": 165, "highest_vibration_at_Γ_without_the_longitudinal_shift_in_cm⁻¹": 648}, "structure": {"cell": {"a": 4.477, "b": 3.672, "c": 5.174, "beta": 93.75}, "sites": [["Cu", "4c", 0.25, 0.25, 0], ["O", "4e", 0, 0.0275, 0.25]], "relaxed_in": "r²SCAN+U (U = 3 eV on Cu)", "starting_structure": "a measured one from the Crystallography Open Database"}, "notes_on_the_results": {"notes": ["Optical vibrations at Γ in cm⁻¹, each with the element that has the largest share of its kinetic energy: 165 (96% Cu), 170 (92% Cu), 293 (100% O), 324 (100% Cu), 341 (100% O), 457 (72% O), 520 (76% O), 547 (80% O), 648 (100% O). In a polar crystal these are the transverse frequencies.", "Each element's frequency in cm⁻¹, if one of its atoms moved in every primitive cell, all in step, with the other atoms held, as a root mean square over sites and directions: Cu 239 and O 451. That leaves out the forces between an atom and its own copies, the nearest 2.9 Å away, so an atom that moved alone could be far faster. The root mean square of all the frequencies at Γ, with the three acoustic ones as zero, is 361 cm⁻¹."]}, "run_times": {"this_calculation": ["Our DFT code, r²SCAN+U finite-difference Γ-point phonons with their ground state (8 atoms, 252 k-points, spin-polarised): 4.2 min on 16 vCPUs (AMD EPYC)."]}}